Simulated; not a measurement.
{"formula": "In5Te", "space_group": "Cmmm", "property": "plasma frequency and Fermi velocity", "method": {"name": "r²SCAN", "program": "The DFT code and BoltzTraP2 26.3.1", "known_error": "In our tests on 28 metals, its plasma frequencies missed the measured ones by 13% in the median and were mostly too high, most of all in the magnets Fe and FeSn, at 1.7 and 2.6 times the measured."}, "notes": ["BoltzTraP2 interpolated the bands from 3852 irreducible k-points. The sums over the Fermi surface are at 300 K, without spin–orbit coupling. The plasma frequency is Drude's, unscreened. All electrons are taken to have one mean free path λ, which isn't calculated. Correlations that make electrons heavier are left out."], "caution": "The crystal's structure or ground state is in some doubt; see the notes after the results.", "values": {"plasma_frequency_eV": 5.74, "rms_fermi_velocity_1e5_m_per_s": 8.96, "resistivity_times_mean_free_path_1e-16_ohm_m2": 14.2, "lowest_plasma_frequency_eV": 5.47, "highest_plasma_frequency_eV": 6.24, "resistivity_times_mean_free_path_along_best_axis_1e-16_ohm_m2": 12.7, "resistivity_times_mean_free_path_along_worst_axis_1e-16_ohm_m2": 15.3}, "structure": {"cell": {"a": 4.315, "b": 13.754, "c": 5.756}, "sites": [["In", "2a", 0, 0, 0], ["In", "4i", 0, 0.3311, 0], ["In", "4j", 0, 0.168, 0.5], ["Te", "2c", 0.5, 0, 0.5]], "relaxed_in": "r²SCAN", "starting_structure": "a calculated one from the Alexandria database"}, "ground_state": {"method": "r²SCAN", "program": "dft", "energy_above_hull_meV_per_atom": 135, "magnetic_order": "none"}, "notes_on_the_results": {"notes": ["The plasma frequency is 6.24 eV along a, 5.47 along c and 5.47 along b, with a root mean square of 5.74. On their own k-mesh, these sums have 0.45 states per eV and atom at the Fermi level.", "The resistivity times λ is 12.7 × 10⁻¹⁶ Ω m² along a, 15.0 along b and 15.3 along c, with a harmonic mean of 14.2.", "The remaining notes are on the crystal's structure and ground state.", "The crystal's relaxation moved far from the starting structure."]}, "run_times": {"this_property": ["r²SCAN single point with band energies (6 atoms, 270 k-points, bands at 88 k-points): 16 s on 4 vCPUs (AMD EPYC).", "r²SCAN single point with band energies, 9 runs (6 atoms, 270 k-points): from 7 s (bands at 216 k-points) to 25 s (bands at 1,926 k-points) on 16 vCPUs (AMD EPYC), summing to 2.2 min.", "BoltzTraP2, band interpolation and Boltzmann transport, 4 runs (6 atoms, 5 bands): from 10 s (216 irreducible k-points) to 16 s (1,384 irreducible k-points) on 4 vCPUs (AMD EPYC), summing to 49 s.", "BoltzTraP2, band interpolation and Boltzmann transport (6 atoms, 5 bands, 3,852 irreducible k-points): 64 s on 32 vCPUs (AMD EPYC).", "Together these used 74 vCPU-minutes."]}}